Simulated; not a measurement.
{"formula": "C5H12ClN3O2", "space_group": "P2_1", "property": "relaxed structure and formation energy", "method": {"name": "r²SCAN+rVV10", "program": "dft", "known_error": "On molecular and organic crystals with hydrogen in our tests, none with a Hubbard U, it put 14 formation energies 0.1 eV per atom below their measured enthalpies, and made volumes 5% too small, on average. Its competing phases and elements may have used any of our builds. Put on one zero, their energies agreed within 0.13 meV per atom in nine of ten, but about one magnetic run in fifty ended in another state."}, "notes": ["The hull is built from a list of measured and predicted phases of these elements, in the same method. Most of those were relaxed by a learned potential and then loosely by DFT, which in a few left the potential's cell as it was.", "The formation energy leaves out zero-point energy, which matters with so much hydrogen, and in our tests those of compounds rich in N–H bonds lay 0.06 to 0.19 eV per atom below their measured enthalpies.", "The cohesive energy is relative to free atoms, and not to free molecules.", "An organic compound can lie far above the hull and still keep, since its bonds change only over high barriers.", "The groups are judged by their atoms' distances, and leave out bonds to metals.", "A label such as C1 counts that element's sites, in the structure's order.", "The formation energy is relative to graphite, H₂ molecules, O₂ molecules, N₂ molecules and Cl₂ molecules.", "Our list of phases has no other structure of this formula, so none was compared.", "In a crystal of molecules, the gap in r²SCAN+rVV10 was typically 35 to 45% narrower than by G₀W₀ in our tests."], "values": {"formation_energy_eV_per_atom": -0.475, "energy_above_hull_meV_per_atom": 89, "cohesive_energy_eV_per_atom": 4.3, "band_gap_eV": 4.8, "gap_is_direct": false, "least_direct_gap_eV": 4.93, "density_g_per_cm3": 1.56, "volume_Å3_per_atom": 8.4, "magnetic_order": "none", "covalent_groups_of_non_metals_per_formula_unit": {"C5H12N3O2": 1}, "dimensions_of_bonding": 0, "is_polar": true, "nearest_neighbours_Å": {"H–N": 1.01, "C–H": 1.09, "C–O": 1.24, "H–Cl": 2.11}, "neighbours": {"C1": "1 H at 1.09 Å, 1 N at 1.49 Å and 2 C at 1.52 Å", "C2 and C5": "1 O at 1.24 Å, 1 N at 1.32 to 1.34 Å (O–C–N 123 to 124°) and 1 C at 1.51 to 1.52 Å", "C3 and C4": "2 H at 1.09 to 1.10 Å (106 to 108° apart) and 2 C at 1.51 to 1.52 Å (C–C–C 112 to 113°)", "H1, H2, H3, H5 and H10": "1 C at 1.09 to 1.10 Å", "H4 and H12": "1 N at 1.02 to 1.04 Å, facing 1 O at 1.76 to 1.92 Å (N–H···O 159 to 163°)", "H6": "1 N at 1.01 Å, facing 1 O at 2.59 Å (N–H···O 129°)", "H7 and H8": "1 N at 1.04 Å, facing 1 Cl at 2.11 to 2.16 Å (N–H···Cl 163 to 174°)", "H9 and H11": "1 N at 1.02 Å, facing 1 Cl at 2.31 to 2.39 Å (N–H···Cl 149 to 171°)", "O1 and O2": "1 C at 1.24 Å", "N1": "3 H at 1.04 Å and 1 C at 1.49 Å", "N2 and N3": "2 H at 1.01 to 1.02 Å (118 to 119° apart) and 1 C at 1.32 to 1.34 Å", "Cl": "2 H at 2.11 and 2.16 Å (97° apart)"}, "lowest_mixture_of_other_formulas": [{"formula": "NH3·H2O", "space_group": "Pbca", "share_of_atoms": 0.304, "formation_energy_eV_per_atom": -0.675}, {"formula": "NH4Cl", "space_group": "P-43m", "share_of_atoms": 0.261, "formation_energy_eV_per_atom": -0.706, "structure_is_from": "the Materials Project"}, {"formula": "NH4CH2O2N", "space_group": "Ibam", "share_of_atoms": 0.239, "formation_energy_eV_per_atom": -0.731, "structure_is_from": "the Materials Project"}, {"formula": "C", "share_of_atoms": 0.196}], "energy_above_that_mixture_meV_per_atom": 89}, "structure": {"cell": {"a": 7.664, "b": 4.85, "c": 10.473, "beta": 96.72}, "sites": [["C", "2a", 0.0612, 0, 0.2958], ["C", "2a", 0.0867, 0.3429, 0.6518], ["C", "2a", 0.1008, 0.8785, 0.1681], ["C", "2a", 0.2432, 0.0392, 0.1109], ["C", "2a", 0.2809, 0.931, 0.9815], ["H", "2a", -0.0207, 0.8853, 0.1025], ["H", "2a", 0.0271, 0.218, 0.2857], ["H", "2a", 0.1396, 0.6629, 0.1824], ["H", "2a", 0.18, 1.0104, 0.4863], ["H", "2a", 0.2112, 0.2588, 0.1026], ["H", "2a", 0.2535, 0.6731, 0.6797], ["H", "2a", 0.282, 0.794, 0.3919], ["H", "2a", 0.308, 0.1358, 0.3809], ["H", "2a", 0.343, 0.3739, 0.6226], ["H", "2a", 0.3686, 0.0278, 0.1732], ["H", "2a", 0.3918, 0.0565, 0.8232], ["H", "2a", 0.3468, 0.3209, 0.9286], ["O", "2a", 0.0614, 0.1016, 0.6137], ["O", "2a", 0.2587, 0.6859, 0.9506], ["N", "2a", 0.2177, 0.9817, 0.3949], ["N", "2a", 0.2369, 0.4766, 0.6486], ["N", "2a", 0.3451, 0.1175, 0.9056], ["Cl", "2a", 0.4705, 0.4783, 0.3577]], "relaxed_in": "r²SCAN+rVV10", "before_relaxation": {"source": "a measured one from the Crystallography Open Database", "space_group": "P2_1", "cell": {"a": 7.741, "b": 4.891, "c": 10.816, "beta": 94.18}, "sites": [["C", "2a", 0.0705, 0, 0.3019], ["C", "2a", 0.0772, 0.3398, 0.6464], ["C", "2a", 0.1081, 0.8789, 0.1755], ["C", "2a", 0.2399, 0.0491, 0.1108], ["C", "2a", 0.276, 0.9366, 0.985], ["H", "2a", 0.0011, 0.8695, 0.1231], ["H", "2a", 0.0385, 0.1932, 0.2926], ["H", "2a", 0.1518, 0.6942, 0.1872], ["H", "2a", 0.1668, 0.9757, 0.4599], ["H", "2a", 0.1971, 0.2348, 0.1009], ["H", "2a", 0.2425, 0.6214, 0.7014], ["H", "2a", 0.2834, 0.823, 0.3831], ["H", "2a", 0.3062, 0.086, 0.382], ["H", "2a", 0.3355, 0.3905, 0.6326], ["H", "2a", 0.3474, 0.0554, 0.1627], ["H", "2a", 0.3683, 0.0184, 0.8362], ["H", "2a", 0.3974, 0.2741, 0.9575], ["O", "2a", 0.0522, 0.1105, 0.6044], ["O", "2a", 0.2516, 0.696, 0.9566], ["N", "2a", 0.2251, 0.9709, 0.3927], ["N", "2a", 0.2284, 0.4698, 0.6502], ["N", "2a", 0.3393, 0.1156, 0.9092], ["Cl", "2a", 0.4766, 0.4665, 0.3555]]}}, "measured": ["Measured at an unlisted temperature: a = 7.741 Å, b = 4.891 Å, c = 10.816 Å and β = 94.18° (In et al., Acta Crystallographica B, 2001; COD 2103569). The relaxed volume is 5.3% smaller. In the measured cell, the relaxed fractional coordinates put every atom but H within 0.13 Å of its measured place, and every H within 0.54 Å. A measured place of H is often rough, above all where it was found with X-rays, which hardly see H and put it too near the atom that it is bonded to."], "notes_on_the_results": {"notes": ["DFT reaches this structure both by itself and after a learned potential has taken the relaxation's first steps. No distortion of lower symmetry was looked for, except any that an order of spins or orbitals brings, so the crystal may be unstable against one.", "Its volume ends 5% smaller than in the measured structure from which it began. The calculation leaves out thermal and zero-point expansion.", "The strongest bonds, judged by their lengths, form separate C₅H₁₂O₂N₃ groups and single Cl atoms, and the shortest contact between those is H–O at 1.76 Å. That joins two of one kind of part, and not parts of different kinds. Between atoms other than H it is O–N at 2.77 Å.", "No moments survive from a start with parallel spins.", "The band gap is indirect, from the zone-boundary point k = (0, 0.5, 0.5) to the zone-boundary point k = (0, 0, 0.5). The least direct gap lies at a point near k = (0.04, 0.36, −0.39). Here k is in the reciprocal axes of the conventional cell."]}, "run_times": {"relaxation_and_ground_state": ["The learned potential PET-MAD, first guess at the structure, which DFT may not use (46 atoms): 36 s on 4 vCPUs (AMD EPYC).", "r²SCAN+rVV10 single point, 2 runs (46 atoms, 24 k-points, spin-polarised): 13 to 14 s each on 16 vCPUs (AMD EPYC).", "r²SCAN+rVV10 relaxation, 3 runs (46 atoms): from 19 s (96 k-points, 2 steps) to 28 s (24 k-points, 14 steps) on 16 vCPUs (AMD EPYC), summing to 73 s.", "r²SCAN+rVV10 single point with band energies, 3 runs (46 atoms, 24 k-points): from 9 s (bands at 10 k-points) to 21 s (bands at 70 k-points) on 16 vCPUs (AMD EPYC), summing to 49 s.", "Together these used 42 vCPU-minutes."]}}